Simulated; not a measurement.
{"formula": "Au6Zn8Ge", "space_group": "R-3", "property": "relaxed structure and formation energy", "method": {"name": "r²SCAN", "program": "our DFT code", "known_error": "On alloys and other crystals with few anions or none in our tests, it missed measured formation enthalpies by 0.05 eV per atom and volumes by 1.5% on average. Its competing phases and elements may have used any of our builds. Put on one zero, their energies agreed within 0.13 meV per atom in nine of ten, but about one magnetic run in fifty ended in another state."}, "notes": ["A learned potential took the relaxation's first steps, and DFT finished it. No distortion of lower symmetry was looked for, except any that an order of spins or orbitals brings, so the crystal may be unstable against one.", "The values with spin–orbit coupling rest on a further run, with no atom moved. All the others leave it out. In our tests on six compounds, our DFT code and VASP differed by 0.01 eV per atom on average in the coupling's effect on the formation energy.", "The hull is built from a list of measured and predicted phases of these elements, in the same method. Most of those were relaxed by a learned potential and then loosely by DFT, which in a few left the potential's cell as it was.", "In our tests the cohesive energies of 22 transition metals missed by 0.4 eV per atom on average, and a compound carries its elements' errors in proportion.", "The states at the Fermi level are averaged over about 0.1 eV.", "A label such as Zn1 counts that element's sites, in the structure's order.", "The formation energy is relative to fcc Au, hcp Zn and diamond Ge.", "Our list of phases has no other structure of this formula, so none was compared."], "values": {"formation_energy_eV_per_atom": -0.159, "energy_above_hull_meV_per_atom": 44, "cohesive_energy_eV_per_atom": 2.57, "band_gap_eV": 0.0, "states_at_fermi_level_per_eV_per_atom": 0.25, "unenhanced_sommerfeld_coefficient_mJ_per_K2_per_mol_of_atoms": 0.58, "density_g_per_cm3": 11.34, "volume_Å3_per_atom": 17.36, "magnetic_order": "none", "formation_energy_with_spin_orbit_eV_per_atom": -0.173, "band_gap_with_spin_orbit_eV": 0.0, "states_at_fermi_level_with_spin_orbit_per_eV_per_atom": 0.24, "dimensions_of_bonding": 3, "is_polar": false, "nearest_neighbours_Å": {"Au–Zn": 2.55, "Au–Ge": 2.67}, "neighbours": {"Au": "7 Zn at 2.55 to 2.86 Å, 1 Ge at 2.67 Å and 3 Au (1 at 3.06 and 2 at 3.10 Å)", "Zn1": "6 Au at 2.64 Å and 6 Zn (3 at 3.12 and 3 at 3.16 Å)", "Zn2": "5 Au at 2.55 to 2.86 Å, 5 Zn at 2.91 to 3.16 Å and 1 Ge at 3.18 Å", "Ge": "6 Au at 2.67 Å and 6 Zn at 3.18 Å"}, "lowest_mixture_of_other_formulas": [{"formula": "AuZn", "space_group": "P2_13", "share_of_atoms": 0.667, "formation_energy_eV_per_atom": -0.232, "structure_is_by_analogy": true}, {"formula": "AuZn3", "space_group": "Pm-3n", "share_of_atoms": 0.267, "formation_energy_eV_per_atom": -0.18, "structure_is_from": "the Materials Project"}, {"formula": "Ge", "share_of_atoms": 0.067}], "energy_above_that_mixture_meV_per_atom": 44}, "structure": {"cell": {"a": 7.461, "c": 16.205}, "sites": [["Au", "18f", 0.0012, 0.3362, 0.0566], ["Zn", "6c", 0, 0, 0.3319], ["Zn", "18f", 0.0019, 0.3392, 0.8803], ["Ge", "3a", 0, 0, 0]], "relaxed_in": "r²SCAN", "before_relaxation": {"source": "a calculated one from the Alexandria database", "space_group": "R-3", "cell": {"a": 7.555, "c": 16.455}, "sites": [["Au", "18f", 0.0003, 0.3361, 0.0564], ["Zn", "6c", 0, 0, 0.3331], ["Zn", "18f", 0.0013, 0.3383, 0.8805], ["Ge", "3a", 0, 0, 0]]}}, "notes_on_the_results": {"notes": ["The AuZn in the mixture lies 10 meV per atom below a measured form, which is in space group Pm-3m (COD 1510322).", "No lower state came from starting with parallel spins."]}, "run_times": {"relaxation_and_ground_state": ["The learned potential PET-MAD, first guess at the structure, which DFT may not use (15 atoms): 11 s on 4 vCPUs (AMD EPYC).", "Our DFT code, r²SCAN single point, 2 runs (15 atoms): 17 s (5×5×5 k-mesh, light settings) and 20 s (50 k-points, spin-polarised) on 4 vCPUs (Intel Xeon).", "Our DFT code, r²SCAN single point, 3 runs (15 atoms): from 8 s (5×5×5 k-mesh, spin-polarised, light settings) to 19 s (7×7×7 k-mesh) on 16 vCPUs (Intel Xeon), summing to 40 s.", "Our DFT code, r²SCAN relaxation (15 atoms, 162 k-points, 5 steps): 18 s on 16 vCPUs (Intel Xeon).", "Our DFT code, r²SCAN single point with band energies (15 atoms, 162 k-points, bands at 134 k-points): 25 s on 16 vCPUs (Intel Xeon).", "Our DFT code, r²SCAN single point with density of states (15 atoms, 80 k-points, 640-point k-mesh for the density of states): 12 s on 16 vCPUs (Intel Xeon).", "Our DFT code, r²SCAN+SOC single point with density of states (15 atoms, 80 k-points, 640-point k-mesh for the density of states): 90 s on 16 vCPUs (Intel Xeon).", "Together these used 53 vCPU-minutes."]}}